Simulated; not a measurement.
{"formula": "MgTiRhZn", "space_group": "F-43m", "property": "plasma frequency and Fermi velocity", "method": {"name": "r²SCAN", "program": "The DFT code and BoltzTraP2 26.3.1", "known_error": "In our tests on 28 metals, its plasma frequencies missed the measured ones by 13% in the median and were mostly too high, most of all in the magnets Fe and FeSn, at 1.7 and 2.6 times the measured."}, "notes": ["BoltzTraP2 interpolated the bands from 120 irreducible k-points. The sums over the Fermi surface are at 300 K, without spin–orbit coupling. The plasma frequency is Drude's, unscreened. All electrons are taken to have one mean free path λ, which isn't calculated. Correlations that make electrons heavier are left out."], "values": {"plasma_frequency_eV": 4.17, "rms_fermi_velocity_1e5_m_per_s": 3.78, "resistivity_times_mean_free_path_1e-16_ohm_m2": 10.8}, "structure": {"cell": {"a": 6.233}, "sites": [["Mg", "4a", 0, 0, 0], ["Ti", "4b", 0.5, 0.5, 0.5], ["Rh", "4c", 0.25, 0.25, 0.25], ["Zn", "4d", 0.75, 0.75, 0.75]], "relaxed_in": "r²SCAN", "starting_structure": "a calculated one from the Alexandria database"}, "ground_state": {"method": "r²SCAN", "program": "dft", "energy_above_hull_meV_per_atom": 87, "magnetic_order": "none"}, "notes_on_the_results": {"notes": ["On their own k-mesh, these sums have 0.71 states per eV and atom at the Fermi level."]}, "run_times": {"this_property": ["r²SCAN single point with band energies, 3 runs (4 atoms, 9×9×9 k-mesh): from 10 s (bands at 56 k-points) to 19 s (bands at 320 k-points) on 4 vCPUs (Intel Xeon), summing to 42 s.", "BoltzTraP2, band interpolation and Boltzmann transport, 2 runs (4 atoms, 3 bands): 4 s (56 irreducible k-points) and 4 s (120 irreducible k-points) on 4 vCPUs (AMD EPYC).", "Together these used 3.3 vCPU-minutes."]}}